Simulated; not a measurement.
{"formula": "ZrSe3", "space_group": "P2_1/m", "property": "Seebeck coefficient against doping and temperature", "of": {"carriers": "holes"}, "method": {"name": "Boltzmann equation at a constant relaxation time, on HSE06's bands with spin–orbit coupling, as our own script fitted them to its levels and r²SCAN's", "program": "The DFT code and BoltzTraP2 26.3.1", "known_error": "In our tests on 16 doped crystals with gaps under 1 eV in r²SCAN, it missed 66 measured coefficients by 20 μV/K in the median, and nine in ten by under 70. Our checks add no k-points between the lines that a note describes, so a value can occasionally be off by several times what they show, above all where many bands cross near an edge, as in a supercell."}, "notes": ["Each mass is that of one parabolic band with as many holes and the same conductivity or Seebeck coefficient. Those are of the holes alone, and count the undoped crystal's own among them.", "While one sign of carrier conducts, the coefficient depends on how the relaxation time changes with energy, and not on its length. The second set of values has scattering in proportion to the density of states, which in doped crystals missed measurements by more, nearly always falling short, and sometimes had the wrong sign.", "The highest power factor is sought among the dopings of 10¹⁷ to 10²¹ per cm³ that give the coefficient the carriers' own sign, and leave the Fermi level within 0.5 eV of the gap.", "Doping only moves the Fermi level in the static crystal's bands, which is crude at 10²¹ per cm³. Phonon drag and polarons are left out, and whether the crystal can be so doped or so heated isn't calculated."], "caution": "Some of these results are doubtful; see the notes after them.", "structure": {"cell": {"a": 5.438, "b": 3.762, "c": 9.494, "beta": 97.56}, "sites": [["Zr", "2e", 0.2144, 0.25, 0.3435], ["Se", "2e", 0.0445, 0.25, 0.8267], ["Se", "2e", 0.6141, 0.25, 0.8326], ["Se", "2e", 0.737, 0.25, 0.4456]], "relaxed_in": "r²SCAN+rVV10", "starting_structure": "a measured one from the Crystallography Open Database"}, "values": {"net_doping_per_cm3": [1e+18, 1e+19, 1e+20, 1e+21], "seebeck_coefficient_microvolt_per_K": {"300 K": [499, 305, 132, 37], "600 K": [592, 395, 205, 70], "900 K": [281, 444, 257, 100]}, "seebeck_coefficient_with_scattering_by_density_of_states_microvolt_per_K": {"300 K": [425, 234, 88, 14], "600 K": [533, 337, 156, 31], "900 K": [294, 388, 202, 50]}, "seebeck_coefficient_by_axis_microvolt_per_K": {"best conducting": {"300 K": [501, 307, 133, 34], "600 K": [592, 394, 204, 67], "900 K": [616, 448, 254, 99]}, "second": {"300 K": [489, 297, 136, 57], "600 K": [602, 410, 224, 84], "900 K": [-404, 422, 277, 102]}, "third": {"300 K": [488, 293, 115, 30], "600 K": [572, 375, 185, 67], "900 K": [462, 432, 243, 113]}}, "conductivity_over_relaxation_time_1e18_per_ohm_m_s": {"300 K": [0.048, 0.47, 4.3, 28], "600 K": [0.04, 0.4, 3.7, 28], "900 K": [0.054, 0.35, 3.3, 27]}, "conductivity_over_relaxation_time_by_axis_1e18_per_ohm_m_s": {"best conducting": {"300 K": [0.12, 1.2, 11, 67], "600 K": [0.099, 0.99, 9.3, 66], "900 K": [0.1, 0.86, 8.3, 64]}, "second": {"300 K": [0.016, 0.15, 1.3, 14], "600 K": [0.013, 0.13, 1.3, 13], "900 K": [0.052, 0.13, 1.3, 12]}, "third": {"300 K": [0.0091, 0.089, 0.74, 3.4], "600 K": [0.0066, 0.065, 0.59, 3.4], "900 K": [0.007, 0.053, 0.49, 3.5]}}, "undoped_seebeck_coefficient_microvolt_per_K": {"600 K": -324, "900 K": -281}, "undoped_seebeck_coefficient_with_scattering_by_density_of_states_microvolt_per_K": {"600 K": -208, "900 K": -206}, "undoped_seebeck_coefficient_by_axis_microvolt_per_K": {"best conducting": {"600 K": -898, "900 K": -666}, "second": {"600 K": 877, "900 K": 615}, "third": {"600 K": -10, "900 K": 70}}, "undoped_conductivity_over_relaxation_time_1e18_per_ohm_m_s": {"600 K": 0.0013, "900 K": 0.049}, "undoped_conductivity_over_relaxation_time_by_axis_1e18_per_ohm_m_s": {"best conducting": {"600 K": 0.0026, "900 K": 0.1}, "second": {"600 K": 0.0012, "900 K": 0.042}, "third": {"600 K": 0.00015, "900 K": 0.0045}}, "undoped_carriers_of_each_sign_per_cm3": {"600 K": 1.1e+16, "900 K": 4.6e+17}, "fermi_level_below_the_valence_band_top_eV": {"300 K": [-0.08, -0.02, 0.06, 0.28], "600 K": [-0.23, -0.11, 0.03, 0.27], "900 K": [-0.38, -0.22, -0.03, 0.25]}, "conductivity_mass_in_electron_masses": {"300 K": [0.59, 0.6, 0.66, 1.0], "600 K": [0.71, 0.71, 0.75, 1.0], "900 K": [0.81, 0.81, 0.84, 1.1]}, "seebeck_mass_in_electron_masses": {"300 K": [1.0, 1.1, 1.1, 1.2], "600 K": [1.1, 1.1, 1.1, 1.2], "900 K": [1.1, 1.1, 1.1, 1.2]}, "highest_power_factor_over_relaxation_time_1e10_W_per_m_K2_s": {"300 K": 7.6, "600 K": 17, "900 K": 28}, "doping_at_that_power_factor_per_cm3": {"300 K": 8e+19, "600 K": 2e+20, "900 K": 4e+20}, "seebeck_coefficient_at_that_power_factor_microvolt_per_K": {"300 K": 148, "600 K": 157, "900 K": 146}, "gap_of_these_bands_eV": 0.93}, "ground_state": {"method": "r²SCAN+rVV10", "program": "dft", "energy_above_hull_meV_per_atom": 0, "magnetic_order": "none"}, "notes_on_the_results": {"notes": ["The bands are r²SCAN's, corrected by a fit to HSE06's own levels at 39 k-points. Near the edges the fit misses a point that is left out of it by about 3 meV, on average.", "The bands have a gap of 0.93 eV, against a gap of 0.56 eV in r²SCAN with spin–orbit coupling. HSE06 was made self-consistent on a thin k-mesh, which can widen a narrow gap by about 0.05 eV.", "Within 0.3 eV of their top, the valence bands have maxima at Γ (one valley) and at Γ (one valley, 0.23 eV lower).", "The sums count the calculated bands' states within 1.2 eV of the band edges, with BoltzTraP2's limit on the Fermi function's argument (fd._FD_XMAX) set to 60. For the second set, our script finds the mean squared velocity at each energy in bins of 0.005 meV, on up to eight randomly shifted k-meshes.", "BoltzTraP2 interpolated the bands from 1,353 k-points that symmetry leaves distinct, and misses further points near the edges by about 1 meV. The crystal's lattice planes lie up to 9.4 Å apart, so each k-point near a band edge was put on a line of 12 across the zone, at right angles to those planes. As a check, the sums were repeated with lines of half as many, and with a Fourier series that is smoother from one line to the next, each time with other random shifts. That changes the given tables of Seebeck coefficients and conductivities by 4% or less, with a coefficient's size taken as at least 86 μV/K and at most 500.", "The undoped crystal's own electrons and holes change the coefficient by 10 μV/K or more up to 10¹⁸ per cm³ at 900 K, and the second set's often at heavier doping and lower temperature too. Those values hang on the gap, and on giving electrons and holes the same relaxation time.", "The undoped values hang on the gap, and the coefficient above all on the assumption that electrons and holes have the same relaxation time. At 600 K they hold only for a perfect crystal, since a real one's defects can outnumber so few carriers. At 300 K so few carriers cross the gap that they aren't given.", "The values without an axis are for grains of all orientations side by side. In so low a symmetry the axes are the conductivity's principal ones, which are found anew at each doping and temperature. It can conduct under 5% as well along the third as it does at best, so the coefficient there is of little use, and a few carriers of the other sign can set it.", "The remaining notes are on the crystal's structure and ground state.", "At its size, the gap in r²SCAN+rVV10 is typically 20 to 40% too narrow, by our tests, and can be under half the real one."]}, "run_times": {"this_property": ["r²SCAN single point, 2 runs (8 atoms): 4 s (48 k-points) and 11 s (210 k-points) on 4 vCPUs (AMD EPYC).", "r²SCAN single point with band energies (8 atoms, 120 k-points, bands at 191 k-points): 12 s on 16 vCPUs (Intel Xeon).", "r²SCAN single point with band energies, 3 runs (8 atoms, 120 k-points): from 8 s (bands at 11 k-points) to 12 s (bands at 19 k-points) on 4 vCPUs (AMD EPYC), summing to 30 s.", "r²SCAN+SOC single point with band energies, 17 runs (8 atoms, 120 k-points): from 23 s (bands at 8 k-points) to 5.9 min (bands at 121 k-points) on 16 vCPUs, summing to 33 min.", "Gaussian-process model of a hybrid's correction to the bands, 3 runs: 2 s each on 4 vCPUs (AMD EPYC), summing to 6 s.", "HSE06+SOC single point with band energies, 2 runs (8 atoms, 18 k-points, light settings): 5.6 min (bands at 13 k-points) and 7.5 min (bands at 18 k-points) on 16 vCPUs (AMD EPYC).", "BoltzTraP2, band interpolation and Boltzmann transport (8 atoms, 10 bands, 1,353 irreducible k-points): 96 s on 16 vCPUs (AMD EPYC).", "BoltzTraP2, band interpolation and Boltzmann transport, 2 runs (8 atoms, 10 bands): 69 s (1,353 irreducible k-points) and 88 s (1,128 irreducible k-points) on 4 vCPUs (AMD EPYC).", "BoltzTraP2, band interpolation and search for valleys (8 atoms, 10 bands, 630 irreducible k-points): 49 s on 4 vCPUs (AMD EPYC).", "Together these used 13 vCPU-hours."]}}